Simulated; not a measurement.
{"formula": "HoAl3C3", "space_group": "P6_3/mmc", "property": "Raman spectrum", "method": {"name": "harmonic modes at Γ, from force constants, Born charges and Raman tensors by perturbation theory in r²SCAN, with Placzek's formula for a powder's areas at 532 nm and 300 K, off resonance", "program": "Our DFT code, with our own scripts for the modes, their symmetries and their areas", "known_error": "In our tests on 40 insulators, half of 110 measured Raman lines were met within 1.4%, and nine in ten within 7%."}, "notes": ["Strongest means of largest area. Widths aren't calculated, and a narrow line may stand taller.", "Only a few kinds of bond are examined in naming a mode's motion, so it may also stretch others.", "Our tests of these vibrations against measurement had no crystal with a partly filled 4f shell in the core.", "The remaining notes are on the crystal's structure and ground state.", "Ho is calculated as trivalent, with its 4f electrons held in the core, so their moment and levels are left out. Its PAW file is pslibrary's, regenerated with an added f projector that was set by agreement with VASP."], "caution": "Some of these results are doubtful; see the notes after them.", "values": {"lines_allowed_by_symmetry": 8, "strongest_line_cm-1": null, "strongest_line_percent_of_area": null, "strongest_line_efficiency_1e-9_per_cm_per_sr": null, "total_efficiency_1e-9_per_cm_per_sr": null, "lines": [{"frequency_cm-1": 135, "symmetry": "E2g", "area_percent_of_strongest": null, "kinetic_energy_and_motion": "Al 75%, C 25%"}, {"frequency_cm-1": 232, "symmetry": "E1g", "area_percent_of_strongest": null, "kinetic_energy_and_motion": "Al 79%, C 21%"}, {"frequency_cm-1": 271, "symmetry": "E2g", "area_percent_of_strongest": null, "kinetic_energy_and_motion": "Al 76%, C 24%"}, {"frequency_cm-1": 385, "symmetry": "A1g", "area_percent_of_strongest": null, "kinetic_energy_and_motion": "Al 67%, C 33%"}, {"frequency_cm-1": 560, "symmetry": "E2g", "area_percent_of_strongest": null, "kinetic_energy_and_motion": "C 79%, Al 21%; stretches Al–C"}, {"frequency_cm-1": 561, "symmetry": "E1g", "area_percent_of_strongest": null, "kinetic_energy_and_motion": "C 79%, Al 21%; stretches Al–C"}, {"frequency_cm-1": 630, "symmetry": "A1g", "area_percent_of_strongest": null, "kinetic_energy_and_motion": "C 67%, Al 33%"}, {"frequency_cm-1": 728, "symmetry": "E2g", "area_percent_of_strongest": null, "kinetic_energy_and_motion": "C 72%, Al 28%; stretches Al–C"}], "optical_modes_by_where_symmetry_allows_them": {"Raman": "2A1g + 2E1g + 4E2g", "infrared": "4A2u + 4E1u", "neither Raman nor infrared": "4B1g + 3B2u + 3E2u"}, "mean_electronic_permittivity": 10.19}, "structure": {"cell": {"a": 3.412, "c": 17.218}, "sites": [["Ho", "2a", 0, 0, 0], ["Al", "2c", "1/3", "2/3", 0.25], ["Al", "4f", "1/3", "2/3", 0.6337], ["C", "2d", "1/3", "2/3", 0.75], ["C", "4f", "1/3", "2/3", 0.0926]], "relaxed_in": "r²SCAN", "starting_structure": "a calculated one from the Materials Project"}, "ground_state": {"method": "r²SCAN", "program": "our DFT code", "energy_above_hull_meV_per_atom": 0, "magnetic_order_without_4f_moments": "none"}, "notes_on_the_results": {"notes": ["In r²SCAN the crystal has almost no gap, so any laser would be in resonance. So the lines' areas are unsettled, and nothing that rests on them counts as a value.", "By the unsettled areas, the line of largest area, at 630 cm⁻¹ and of symmetry A1g, has an efficiency of 3250 × 10⁻⁹ per cm and steradian, and 72% of the area of all the lines. Together, they have 4513 × 10⁻⁹ per cm and steradian.", "In the vibration at 630 cm⁻¹, with the largest move of an atom taken as 0.1 Å, the first-order changes of length include −0.05 to +0.05 Å for Al–C (1.97 to 2.09 Å long, and changing most at 2.09) and −0.06 Å for Ho–C (2.53 Å long).", "For the three strongest lines by the unsettled areas, the sites with at least 15% of the kinetic energy are: C2 (67%) and Al2 (33%) in the A1g line at 630 cm⁻¹; Al2 (79%) and C2 (21%) in the E1g line at 232 cm⁻¹; Al2 (67%) and C2 (33%) in the A1g line at 385 cm⁻¹. An element's sites are numbered in the structure's order.", "With a least direct gap of only 1.21 eV in r²SCAN, the Raman strengths are rough, and in our test a gap of 1.2 eV gave ZnO the wrong strongest line. They grow fast as a gap narrows, so any error in the gap shows in them, and a laser of 2.33 eV that is near the real gap, or above it, gives other strengths, by resonance.", "The lowest frequency is too near zero to tell whether the crystal would distort, since for such a vibration a real one under 40 cm⁻¹ can't be told from an imaginary one.", "An imaginary mode, A2u at 13i cm⁻¹, isn't Raman-active, and so isn't among the lines.", "Its harmonic spectrum, by frozen waves, has a mode of 99i cm⁻¹ at M, so the crystal may distort at 0 K, and all of this is for the undistorted structure.", "The remaining notes are on the crystal's structure and ground state.", "In r²SCAN, a gap as narrow as this crystal's is often half the real one, or less."]}, "run_times": {"this_property": ["Our DFT code, r²SCAN DFPT Γ-point phonons, permittivity and Born charges with their ground state (14 atoms, 162 k-points, 1,024-point k-mesh for the field's response in a reduced basis, 1,600-point k-mesh for the sum of the electric susceptibility): 2.8 min on 16 vCPUs (Intel Xeon).", "Our DFT code, r²SCAN DFPT Γ-point phonons with their ground state (14 atoms, 675 k-points): 5.6 min on 16 vCPUs (Intel Xeon).", "Our DFT code, r²SCAN DFPT Raman tensors and χ⁽²⁾ with their ground state (14 atoms, 98 k-points, 1,024-point non-uniform k-mesh for the field's response in a reduced basis): 15 min on 16 vCPUs (Intel Xeon).", "Together these used 6.3 vCPU-hours."]}}